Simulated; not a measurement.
{"formula": "Ba2Pt6ZnP", "space_group": "R-3m", "property": "Bader charges", "method": {"name": "r²SCAN, with Bader's analysis of the density", "program": "our DFT code", "known_error": "In our tests on over 100 crystals, our DFT code's and VASP's mean charges of an element differed by 0.01 e in the median, and by about 0.3 e at most, in perchlorates, where our DFT code's match a calculation with all the electrons."}, "notes": ["A Bader charge is not an oxidation state: in a salt it's usually smaller, and in an alloy it also counts how the atoms share the space.", "Our own script averages the atoms' charges, and gives any maximum of the density on a bond between two like atoms of a non-metal or metalloid to those atoms.", "Electrons between the atoms, as in an electride, count as an atom's unless the density has a maximum there.", "The values leave out spin–orbit coupling."], "structure": {"cell": {"a": 6.519, "c": 17.224}, "sites": [["Ba", "6c", 0, 0, 0.2916], ["Pt", "18h", 0.1371, 0.8629, 0.119], ["Zn", "3a", 0, 0, 0], ["P", "3b", 0, 0, 0.5]], "relaxed_in": "r²SCAN", "starting_structure": "a calculated one from the Alexandria database"}, "values": {"mean_charges_e": {"Ba": 1.38, "Pt": -0.55, "Zn": 0.47, "P": 0.09}, "mean_basin_volumes_Å3": {"Ba": 25.4, "Pt": 22.3, "Zn": 13.3, "P": 13.3}}, "ground_state": {"method": "r²SCAN", "program": "our DFT code", "energy_above_hull_meV_per_atom": 41, "magnetic_order": "none"}, "run_times": {"this_property": ["Our DFT code, r²SCAN single point with Bader charges (10 atoms, 432 k-points): 29 s on 4 vCPUs (AMD EPYC)."]}}